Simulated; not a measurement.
{"formula": "SrHfSiO5", "space_group": "C2/c", "property": "Seebeck coefficient against doping and temperature", "of": {"carriers": "electrons"}, "method": {"name": "Boltzmann equation at a constant relaxation time, on HSE06's bands with spin–orbit coupling, as our own script fitted them to its levels and r²SCAN's", "program": "The DFT code and BoltzTraP2 26.3.1", "known_error": "In our only tests with gaps over 1 eV in r²SCAN, on three oxides and TiCoSb, whose gaps reach 2.2 eV, it fell short of all 14 measured coefficients, typically by a third."}, "notes": ["BoltzTraP2 interpolated the bands from 432 k-points that symmetry leaves distinct, and misses further points near the edges by about 2 meV.", "Each mass is that of one parabolic band with as many electrons and the same conductivity or Seebeck coefficient.", "The values without an axis are for grains of all orientations side by side. In so low a symmetry the axes are the conductivity's principal ones, which are found anew at each doping and temperature.", "While one sign of carrier conducts, the coefficient depends on how the relaxation time changes with energy, and not on its length. The second set of values has scattering in proportion to the density of states, which in doped crystals missed measurements by more, nearly always falling short, and sometimes had the wrong sign.", "Doping only moves the Fermi level in the static crystal's bands, which is crude at 10²¹ per cm³. Phonon drag and polarons are left out, and whether the crystal can be so doped or so heated isn't calculated.", "The remaining notes are on the crystal's structure and ground state.", "The gap in r²SCAN is typically 20 to 30% too narrow, by our tests."], "structure": {"cell": {"a": 6.871, "b": 9.138, "c": 7.437, "beta": 113.7}, "sites": [["Sr", "4e", 0, 0.334, 0.25], ["Hf", "4a", 0, 0, 0], ["Si", "4e", 0, 0.6833, 0.25], ["O", "4e", 0, 0.0766, 0.25], ["O", "8f", 0.0956, 0.2129, 0.6234], ["O", "8f", 0.1809, 0.4265, 0.9016]], "relaxed_in": "r²SCAN", "starting_structure": "a calculated one from the Alexandria database"}, "values": {"net_doping_per_cm3": [1e+18, 1e+19, 1e+20, 1e+21], "seebeck_coefficient_microvolt_per_K": {"300 K": [-439, -246, -91, -42], "600 K": [-539, -343, -166, -77], "900 K": [-613, -416, -232, -109]}, "seebeck_coefficient_with_scattering_by_density_of_states_microvolt_per_K": {"300 K": [-382, -192, -46, 19], "600 K": [-471, -275, -97, 15], "900 K": [-528, -331, -143, -3]}, "seebeck_coefficient_by_axis_microvolt_per_K": {"best conducting": {"300 K": [-444, -251, -97, -48], "600 K": [-550, -354, -178, -86], "900 K": [-628, -431, -246, -118]}, "second": {"300 K": [-436, -243, -86, -41], "600 K": [-532, -336, -159, -79], "900 K": [-606, -409, -225, -112]}, "third": {"300 K": [-437, -244, -88, -28], "600 K": [-533, -336, -157, -57], "900 K": [-599, -402, -215, -85]}}, "conductivity_over_relaxation_time_1e18_per_ohm_m_s": {"300 K": [0.04, 0.39, 3.4, 20], "600 K": [0.034, 0.33, 3.0, 19], "900 K": [0.028, 0.27, 2.6, 17]}, "conductivity_over_relaxation_time_by_axis_1e18_per_ohm_m_s": {"best conducting": {"300 K": [0.045, 0.45, 4.1, 30], "600 K": [0.041, 0.41, 3.8, 28], "900 K": [0.036, 0.35, 3.4, 25]}, "second": {"300 K": [0.038, 0.38, 3.2, 16], "600 K": [0.031, 0.31, 2.7, 15], "900 K": [0.025, 0.25, 2.2, 14]}, "third": {"300 K": [0.035, 0.35, 3.0, 14], "600 K": [0.029, 0.29, 2.5, 13], "900 K": [0.023, 0.23, 2.0, 11]}}, "fermi_level_above_the_conduction_band_bottom_eV": {"300 K": [-0.07, 0.0, 0.1, 0.35], "600 K": [-0.2, -0.07, 0.07, 0.32], "900 K": [-0.36, -0.18, 0.02, 0.29]}, "conductivity_mass_in_electron_masses": {"300 K": [0.71, 0.72, 0.82, 1.4], "600 K": [0.83, 0.84, 0.93, 1.5], "900 K": [1.0, 1.0, 1.1, 1.7]}, "seebeck_mass_in_electron_masses": {"300 K": [0.66, 0.66, 0.69, 1.4], "600 K": [0.71, 0.72, 0.77, 1.3], "900 K": [0.84, 0.85, 0.9, 1.3]}, "highest_power_factor_over_relaxation_time_1e10_W_per_m_K2_s": {"300 K": 3.5, "600 K": 11, "900 K": 20}, "doping_at_that_power_factor_per_cm3": {"300 K": 1e+21, "600 K": 1e+21, "900 K": 1e+21}, "seebeck_coefficient_at_that_power_factor_microvolt_per_K": {"300 K": -42, "600 K": -77, "900 K": -109}, "with_a_coefficient_of_at_least_100_microvolt_per_K": {"highest_power_factor_over_relaxation_time_1e10_W_per_m_K2_s": {"300 K": 3.1, "600 K": 9.2}, "doping_at_that_power_factor_per_cm3": {"300 K": 4e+19, "600 K": 4e+20}, "seebeck_coefficient_at_that_power_factor_microvolt_per_K": {"300 K": -139, "600 K": -101}}, "gap_of_these_bands_eV": 6.45}, "ground_state": {"method": "r²SCAN", "program": "dft", "energy_above_hull_meV_per_atom": 8, "magnetic_order": "none"}, "notes_on_the_results": {"notes": ["The bands are r²SCAN's, corrected by a fit to HSE06's own levels at 40 k-points. Near the edges the fit misses a point that is left out of it by about 2 meV, on average.", "The bands have a gap of 6.45 eV, against a gap of 5.32 eV in r²SCAN with spin–orbit coupling.", "Within 0.3 eV of their bottom, the conduction bands have minima at Γ (one valley).", "The highest power factor is sought among the dopings of 10¹⁷ to 10²¹ per cm³ that give the coefficient the carriers' own sign, and leave the Fermi level within 0.5 eV of the gap. At 300, 600 and 900 K it is still rising at one of those limits. At 300 and 600 K its coefficient is under 100 μV/K in size, so the carriers' own conduction of heat would leave a poor thermoelectric."]}, "run_times": {"this_property": ["r²SCAN+SOC single point with band energies, 8 runs (16 atoms, 45 k-points): from 10 s (bands at 10 k-points) to 78 s (bands at 77 k-points) on 16 vCPUs, summing to 4.5 min.", "Gaussian-process model of a hybrid's correction to the bands, 3 runs: 4 to 6 s each on 4 vCPUs (Intel Xeon), summing to 15 s.", "HSE06+SOC single point with band energies, 3 runs (16 atoms, 3×3×3 k-mesh, light settings): from 72 s (bands at 9 k-points) to 1.7 min (bands at 12 k-points) on 16 vCPUs, summing to 4.3 min.", "BoltzTraP2, band interpolation and Boltzmann transport (16 atoms, 14 bands, 432 irreducible k-points): 8 s on 4 vCPUs (Intel Xeon).", "BoltzTraP2, band interpolation and search for valleys (16 atoms, 14 bands, 432 irreducible k-points): 4 s on 4 vCPUs (Intel Xeon).", "Together these used 2.4 vCPU-hours."]}}